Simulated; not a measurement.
{"formula": "SrBi2F8", "space_group": "C2/m", "property": "band gap under pressure", "method": {"name": "r²SCAN, from cells of slightly less and more volume with the shape and atoms relaxed, at 0 K", "program": "dft", "known_error": "In our tests of r²SCAN on nine mostly stiff crystals without moments, the gap's dE/d ln V was on average 1.0 eV from the measured one and its dE/dP 7 meV per GPa, though a soft crystal's error per GPa can be many times that."}, "notes": ["The slopes leave out spin–orbit coupling, which can change them.", "The remaining notes are on the crystal's structure and ground state.", "Without spin–orbit coupling, the gap in r²SCAN of a compound of Pb, Bi or Po can be far wider than the real one, as it is in PbTe and Bi₂Te₃.", "With spin–orbit coupling a gap in r²SCAN is usually too narrow, so it needn't be nearer the real one than the gap without."], "caution": "Some of these results are doubtful; see the notes after them.", "values": {"gap_slope_with_pressure_meV_per_GPa": 4.1, "gap_slope_with_log_volume_eV": -0.32, "least_direct_gap_slope_with_log_volume_eV": -0.91, "hydrostatic_bulk_modulus_GPa": 77.2}, "structure": {"cell": {"a": 7.116, "b": 10.531, "c": 4.311, "beta": 102.77}, "sites": [["Sr", "2a", 0, 0, 0], ["Bi", "4h", 0, 0.3212, 0.5], ["F", "4g", 0, 0.2397, 0], ["F", "4i", 0.3652, 0, 0.1878], ["F", "8j", 0.1853, 0.134, 0.5737]], "relaxed_in": "r²SCAN", "starting_structure": "a calculated one, made by putting other elements into a structure from the Materials Project or the Crystallography Open Database and relaxing it with the learned potential PET-OMat"}, "ground_state": {"method": "r²SCAN", "program": "dft", "energy_above_hull_meV_per_atom": 29, "band_gap_eV": 4.96, "band_gap_with_spin_orbit_eV": 4.25, "magnetic_order": "none"}, "notes_on_the_results": {"notes": ["With 2% less and more volume (steps of 0.02 in ln V), and the shape and atoms relaxed, the pressure changes by +1.62 and −1.47 GPa, which is a bulk modulus of 77.2 GPa. Each 1% of volume changes a by 0.32%, b by 0.25% and c by 0.40%, and the angles too.", "The r²SCAN gap changes by +5 meV when squeezed and by −8 meV when stretched, so dE/d ln V is −0.32 eV and dE/dP is 4.1 meV per GPa.", "The least direct gap changes by +17 meV when squeezed and by −20 meV when stretched, so its dE/d ln V is −0.91 eV and its dE/dP is 11.8 meV per GPa.", "In this method a strain lowers the structure's energy, so it is mechanically unstable, and these results are for it with its symmetry kept.", "A slope of under 1 eV in the volume is within the method's error, so even its sign is unsure."]}, "run_times": {"this_property": ["r²SCAN relaxation in a fixed cell, 7 runs (11 atoms, 288 k-points): from 9 s (2 steps) to 18 s (5 steps) on 16 vCPUs (AMD EPYC), summing to 1.7 min.", "r²SCAN single point with band energies, 3 runs (11 atoms, 72 k-points, bands at 47 k-points): 10 s each on 4 vCPUs (AMD EPYC), summing to 30 s.", "Together these used 29 vCPU-minutes."]}}